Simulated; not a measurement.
{"compound": "Ca(diglyme)(C2H12B2N)2", "formula": "C10H38B4CaN2O3", "g_per_mol": 317.7, "ligands_with_charges_guessed_from_their_bond_lengths": {"diglyme": "COCCOCCOC, bound by 3 O", "C2H12B2N": "[BH3-][N+]([BH3-])(C)C, bound by 2 B and 4 H"}, "crystal": "The start is a measured structure (at 193 K, Dunbar and Girolami, 2014, doi:10.1021/ic402237b; COD 4337169). As it's used here, it's in Pnma and is made of molecules, with 4 C10H38B4CaN2O3 in a primitive cell.", "method": "Plane-wave PAW DFT in VASP 6.6.1, at 520 eV, without spin–orbit coupling. rev-vdW-DF2 relaxed the crystal, with its cell and in its starting symmetry unless a mode at Γ proved clearly unstable, and the free molecule. r²SCAN-D4, r²SCAN+rVV10 and, in all but the dearest crystals, PBE0-D4 are single points on those structures. The compound is taken to stay this crystal and to evaporate whole: melting, other crystal forms, the loss of a ligand and decomposition weren't calculated, so a value doesn't show that it can be sublimed. Each molecule is in a cube that keeps it over 9 Å from its images, with a dipole correction. The crystal's k-mesh is 2×2×1 for its energies, in a primitive cell of 10.1×11.1×18.0 Å, and repeats over at least 10.5 Å for its relaxation. PBE0's exact exchange is cut off at 7 Å in both phases. No larger or smaller molecule was tried in the vapour. Its vibrations weren't calculated, so it has no vapour pressure, and the crystal's stability is untested.", "known_errors": ["In a check against measurements, rev-vdW-DF2 met our marks for enthalpies and temperatures, but missed our mark for changes between like compounds. They're mostly halides, carbonyls, cyclopentadienyls and β-diketonates, with no amide or alkoxide. Some vibrations, single points and gases' shapes were redone after its first scores.", "On 69 measured crystals the enthalpy's mean error was 13% in rev-vdW-DF2, 13% in r²SCAN-D4, 19% in r²SCAN+rVV10 and 11% in PBE0-D4, with biases of +8%, +3%, +17% and +3%. Part of that is the measurements', as two of one compound differ by 13% on average, in the 39 that have several. In rev-vdW-DF2 the change between 92 like pairs was off by 14 kJ/mol (81% of its mean size), with the right sign in 40 of the 53 changes of 10 kJ/mol or more.", "On 29, the kelvins at which a measured pressure is reached were off by 8%, 12%, 8% and 12%, in that order of methods, and the pressures by a mean 1.0, 1.6, 1.0 and 1.7 powers of ten. For the 16 metal-organics, hypothetical packings included, log10 of the calculated pressure over the measured one averaged +1.2, +1.9, +0.1 and +2.4, and 9 M(acac)3's entropies of sublimation were 12 to 20% too high, which r²SCAN+rVV10's high enthalpies offset.", "Hypothetical packings were off by 24% in 25 enthalpies and 15% in 6 temperatures, in rev-vdW-DF2. The worst temperature, ZrBr4's, was off by -44%.", "A second DFT program, our DFT code, repeated 44 early crystals' static energies on the same structures. It differed by a mean 1.5% in r²SCAN+rVV10, but was always lower in rev-vdW-DF2: by 4 to 7% for compounds with carbon, and by up to 18% for halides.", "In small crystals, 680 eV (six tested) or finer grids (five) moved the static energies by 0.6% at most. Another 3 Å on the least vacuum and the mesh's least repeat (eleven) moved them by up to 0.3%, or 2% in SbI3. A larger cell for the vibrations moved six crystals' entropies by up to 1.6%, and their lowest optical modes by up to 7%, but in 39 whose first cell had forces of over 0.04 eV/Å it moved the entropy by up to 6%, and in 17 of those a low mode by 10 to 58%. ", "For a random 30 early molecules of over 35 atoms, a longer search of the gas's shapes, from another seed, gained at most 0.6 kJ/mol (0.3% of the static energy). "], "spin": {"net_unpaired_electrons": "0", "about": "No other spin of the crystal's own molecule was calculated."}, "sublimation": [{"change": "Ca(diglyme)(C2H12B2N)2, crystal → Ca(diglyme)(C2H12B2N)2, gas", "static_energy_kJ_per_mol": {"rev-vdW-DF2": 150.2, "r²SCAN-D4": 127.7, "r²SCAN+rVV10": 145.5, "PBE0-D4": 125.8, "range": "24.4 kJ/mol, 18% of their mean size"}, "enthalpy_at_298_K_kJ_per_mol_guessed_as_2RT_less": {"rev-vdW-DF2": 145.3, "r²SCAN-D4": 122.7, "r²SCAN+rVV10": 140.5, "PBE0-D4": 120.8, "range": "24.5 kJ/mol, 19% of their mean size"}}], "parts_of_the_first_static_energy_kJ_per_mol": {"parting_the_rigid_molecules_in_rev-vdW-DF2": 157.1, "their_relaxing_in_the_gas_in_rev-vdW-DF2": -6.9, "the_D4_term_of_r²SCAN-D4": 68.2, "the_D4_term_of_PBE0-D4": 105.5}, "in_rev-vdW-DF2": {"mean_bonds_Å": {"measured": {"Ca–O": 2.422, "Ca–B": 2.89}, "relaxed_crystal": {"Ca–O": 2.445, "Ca–B": 2.858}, "gas": {"Ca–O": 2.497, "Ca–B": 2.821}}, "crystal": {"density_g_per_cm3": 1.04, "short_contacts_between_molecules_Å": {"B···H": 2.72, "H···H": 2.02, "C···H": 2.91}, "space_group": "Pnma", "hall_symbol": "-P 2ac 2n", "cell_Å_and_degrees": [10.132, 11.136, 17.982, 90.0, 90.0, 90.0], "fractional_sites": "Ca 0.2751 0.7500 0.9723; O 0.1953 0.5444 0.9484; O 0.0692 0.7500 0.9058; N 0.5264 0.7500 0.8438; N 0.2325 0.7500 0.1644; C 0.2879 0.4482 0.9364; C 0.0872 0.5383 0.8964; C 0.9938 0.6408 0.9118; C 0.5926 0.6419 0.8136; C 0.2234 0.6419 0.2125; B 0.3755 0.7500 0.8196; B 0.5392 0.7500 0.9314; B 0.3693 0.7500 0.1206; B 0.1150 0.7500 0.1058; H 0.2375 0.3608 0.9418; H 0.3643 0.4553 0.9793; H 0.3328 0.4555 0.8806; H 0.1274 0.5449 0.8394; H 0.0349 0.4519 0.9024; H 0.9139 0.6410 0.8699; H 0.9499 0.6341 0.9680; H 0.5867 0.6432 0.7525; H 0.5435 0.5611 0.8352; H 0.6971 0.6414 0.8302; H 0.3063 0.6410 0.2523; H 0.2286 0.5615 0.1773; H 0.1290 0.6425 0.2432; H 0.3239 0.6592 0.8453; H 0.3674 0.7500 0.7516; H 0.6553 0.7500 0.9495; H 0.4625 0.7500 0.1639; H 0.0076 0.7500 0.1375; H 0.4842 0.6587 0.9552; H 0.3724 0.6585 0.0816; H 0.1265 0.6593 0.0674"}, "gas": {"Ca(diglyme)(C2H12B2N)2": {"search": "The learned potential OrbMol-v2 relaxed 16 shaken starts, with any groups turned, and no other isomer tried. DFT relaxed the shape that it has in the crystal's start, and the potential's lowest. The second ended lower, by 1.3 kJ/mol.", "ligand_atoms_at_bonding_distance": "Ca has 4 B and 8 H and 3 O", "dipole_D": 6.19, "structure_Å": "Ca -0.200 -0.131 0.034; O 0.786 -1.321 -1.948; O 0.334 2.023 1.202; O 1.749 1.040 -0.930; N 0.940 -2.371 2.356; N -3.082 1.193 -1.222; C 0.747 -2.745 -2.098; C 0.006 2.176 2.591; C 1.997 -0.753 -2.457; C 1.625 2.558 0.884; C 1.911 0.749 -2.327; C 1.823 2.437 -0.607; C 1.407 -3.752 2.091; C 0.985 -2.132 3.819; C -4.080 0.534 -2.099; C -3.557 2.562 -0.907; B 1.889 -1.329 1.611; B -0.559 -2.202 1.841; B -2.932 0.356 0.128; B -1.681 1.265 -1.972; H 0.816 -3.013 -3.166; H -0.210 -3.086 -1.688; H 1.576 -3.215 -1.540; H -0.015 3.247 2.856; H -0.989 1.738 2.731; H 0.743 1.648 3.222; H 2.858 -1.142 -1.879; H 2.121 -1.026 -3.522; H 1.674 3.622 1.181; H 2.405 1.992 1.429; H 2.846 1.205 -2.701; H 1.052 1.153 -2.895; H 2.818 2.833 -0.887; H 1.038 2.988 -1.156; H 2.446 -3.869 2.438; H 1.366 -3.939 1.010; H 0.753 -4.474 2.606; H 2.018 -2.240 4.183; H 0.634 -1.112 4.022; H 0.325 -2.847 4.336; H -5.051 0.477 -1.583; H -3.733 -0.483 -2.325; H -4.183 1.098 -3.038; H -2.816 3.053 -0.263; H -3.669 3.142 -1.837; H -4.520 2.512 -0.377; H 1.827 -1.565 0.407; H 1.453 -0.203 1.852; H 3.039 -1.429 2.009; H -1.298 -2.999 2.387; H -4.004 0.255 0.695; H -1.771 1.902 -3.012; H -0.560 -2.393 0.618; H -0.911 -1.046 2.096; H -2.494 -0.759 -0.171; H -2.131 0.959 0.849; H -1.326 0.113 -2.204; H -0.888 1.824 -1.213"}}}, "run_times": ["r²SCAN single point on a molecule, to choose its spin, in VASP (58 atoms): 63 s on 16 vCPUs (AMD EPYC).", "rev-vdW-DF2 relaxation of a crystal and its cell in VASP (232 atoms): 1,911 s on 32 vCPUs (AMD EPYC).", "single points on a crystal, up to r²SCAN+rVV10, in VASP (232 atoms): 703 s on 32 vCPUs (AMD EPYC).", "single points on a crystal, up to PBE0, in VASP (232 atoms): 2,527 s on 32 vCPUs (AMD EPYC).", "rev-vdW-DF2 single point on a molecule in its crystal's shape, in VASP (58 atoms): 117 s on 16 vCPUs (AMD EPYC).", "a search of a molecule's shapes, with the learned potential OrbMol-v2 (58 atoms): 65 s on 8 vCPUs (Intel Xeon).", "rev-vdW-DF2 relaxation of a molecule in VASP, 2 runs (58 atoms): 466 to 689 s each on 16 vCPUs (AMD EPYC).", "single points on a molecule, up to r²SCAN+rVV10, in VASP (58 atoms): 582 s on 16 vCPUs (AMD EPYC).", "single points on a molecule, up to PBE0, in VASP (58 atoms): 368 s on 16 vCPUs (AMD EPYC)."]}